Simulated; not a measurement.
{"formula": "TeO3", "space_group": "R-3c", "property": "point defect", "of": {"defect": "Ni on Te's site"}, "method": {"name": "r²SCAN supercell at one k-point, searched from several starting structures in PBEsol, relaxed in VASP, given its energies by single points in our DFT code, corrected for its size, and set against HSE06's band edges", "program": "VASP 6.6.1 for the supercells' structures, with our DFT code for their energies, our DFT code for the band edges and the permittivity, our DFT code for the search for higher spins, and pydefect 0.10.1 for the correction", "known_error": "Twenty-nine levels of Ti to Cu, nearly all in tetrahedral semiconductors, were 0.2 eV from measured ones on average, but both in gaps of over 3.5 eV were 0.8 too high; formation energies were 0.5 eV off for Schottky and Frenkel pairs, nearly all in halides, and a like calculation of neutral oxygen vacancies was 0.8 eV off. All those tests but the oxygen vacancies' had VASP's energies for the supercells, and not our DFT code's. For those energies the cells weren't relaxed again in our DFT code, which would usually change the energies only slightly."}, "notes": ["Charges from +4 to −4 were calculated, in a supercell of 64 atoms whose images lie 9.9 Å apart. There, at one mean-value k-point, away from Γ, VASP relaxed 38 defect structures with PBEsol, and then, with r²SCAN, the best at each charge that the defect held. A relaxation stops, often at its first step in the second functional, once it is predicted to gain under 4 meV more in the first or 8 meV in the second, and that gain is counted. One that runs out of steps may have up to 50 meV left. The size correction (after Kumagai and Oba) uses a static permittivity of 11.6 to 14.7 by axis.", "Where Ni has a partly filled d or f shell, its levels are less sure, since r²SCAN misplaces such a shell.", "The remaining notes are on the crystal's structure and ground state.", "The gap in r²SCAN is typically 20 to 30% too narrow, by our tests."], "caution": "Some of these results are doubtful; see the notes after them.", "values": {"host_band_gap_eV": 2.93, "stable_charges": null, "transition_levels": [{"charges": "+4/+3", "above_valence_band_eV": null, "below_conduction_band_eV": null}, {"charges": "+3/+1", "above_valence_band_eV": null, "below_conduction_band_eV": null}, {"charges": "+1/0", "above_valence_band_eV": null, "below_conduction_band_eV": null}, {"charges": "0/-1", "above_valence_band_eV": null, "below_conduction_band_eV": null}, {"charges": "-1/-2", "above_valence_band_eV": null, "below_conduction_band_eV": null}], "formation_energy_with_fermi_level_at_valence_band_top_eV": {"+4": null, "+3": null, "+1": null, "0": null, "-1": null, "-2": 8.87, "-3": 12.36}, "formation_energy_with_fermi_level_in_mid_gap_eV": null, "growth_for_these_energies": {"chemical_potentials_from_elements_at_0_K_eV": {"Ni": -2.56, "Te": -2.39}, "in_equilibrium_with": ["solid Te₂O₅ from the Materials Project", "solid NiTeO₄ from the Materials Project"]}, "unpaired_electrons": {"+4": null, "+3": 3, "+1": 3, "0": 2, "-1": 1, "-2": 0}}, "structure": {"cell": {"a": 4.945, "c": 13.079}, "sites": [["Te", "6b", 0, 0, 0], ["O", "18e", 0.3644, 0, 0.25]], "relaxed_in": "r²SCAN", "starting_structure": "a measured one from the Crystallography Open Database"}, "ground_state": {"method": "r²SCAN", "program": "our DFT code", "energy_above_hull_meV_per_atom": 0, "magnetic_order": "none"}, "notes_on_the_results": {"notes": ["Aligned by the mean electrostatic potential, HSE06's valence-band top lies 0.90 eV below r²SCAN's, and its conduction-band bottom 0.14 eV above r²SCAN's, whose gap is 1.90 eV with the supercell's settings. These values leave out spin–orbit coupling, which hardly changes the ground state's gap. Unless it is said below, a deep level stays put while those edges move, so its depth changes by that edge's shift.", "The formation energies and levels are from single points in our DFT code with r²SCAN, at the same k-point, on the structures that VASP relaxed: the perfect cell's and the defect's at charges of +4, +3, +2, +1, 0, −1, −2, −3 and −4, and also as the trapped hole distorts it. The elements' energies are our DFT code's too, as the chemical potentials are. The structures, the spins, the orbitals that decide which states count and the relaxation that follows a capture are VASP's. So are r²SCAN's own gap and band edges above, and the energy by which the perfect crystal traps a carrier, which therefore compares only roughly with the energies here.", "At a charge of −2, it has 6 O at 1.88 Å, where Te had 6 O at 1.92 Å. At a charge of −1, with one unpaired electron and 31% of the atoms' spin on one Ni, it has 6 O at 1.88 Å, where Te had 6 O at 1.92 Å. At a charge of 0, with two unpaired electrons and 82% of the atoms' spin on six O, it has 6 O at 1.87 Å, where Te had 6 O at 1.92 Å. At a charge of +1, with three unpaired electrons and 83% of the atoms' spin on six O and one Ni, it has 6 O at 1.86 Å, where Te had 6 O at 1.92 Å. At a charge of +3, with three unpaired electrons and 80% of the atoms' spin on four O, it has 6 O at 1.77 to 1.91 Å, where Te had 6 O at 1.92 Å, and lies 0.4 Å off the site, and one O atom has moved 0.9 Å off its site.", "By these energies the crystal can't form from O₂ at 1000 K and 1 bar (−1.10 eV for O), so the growth that needs the least of that gas is taken, whether or not it is the best.", "Where a closed shell's last filled and first empty orbitals lay close in energy and were at least partly localised, our DFT code relaxed it in r²SCAN both without spin and as a triplet. For the charge of +4, where they lay 0.02 eV apart, the triplet was then relaxed in VASP too, and there it lies 1.13 eV lower than the closed shell, and so takes its place. The same test on that triplet gave a quintet, which was then relaxed in VASP too, and there it lies 0.01 eV lower than the triplet. So the spin at +4 is unsure in r²SCAN. No state with opposed spins and no net moment was sought.", "The following capture's numbers are only for information, and aren't settled, since the energy of one of its two charges isn't. At a charge of −1 the defect can capture a hole from the valence-band top, which frees 1.48 eV. The energy that the atoms then give to phonons is uncertain, since before they move the captured carrier may lie partly in a band, so it isn't given, and nor is what follows from it. Any error in HSE06's gap passes into these energies. Transitions within Ni's own d or f shells weren't calculated. The hole is taken from its band's edge, though by this method it first traps itself in this crystal, by 0.48 eV, which would lower the zero-phonon line by as much.", "This method gives each carrier all of its band edge's move from r²SCAN to HSE06, or none of it, though a carrier may really take a part. Carriers that several atoms near the defect share are given none, which may leave the calculated state too low at a charge of +4, +3, +2, +1, 0 and −1. So the energy at a charge of +4, +3, +2, +1, 0 or −1 turns on that, and isn't settled. That leaves the list of stable charges and the levels (+4/+3), (+3/+1), (+1/0), (0/−1) and (−1/−2) unsettled.", "These numbers aren't settled, and are only for information. The charges that came out stable are +4, +3, +1, 0, −1 and −2. In mid-gap the formation energy came out at 5.59 eV.", "With the Fermi level at the valence-band top, the formation energy is 16.46 eV at a charge of −4. By these runs that charge is never stable, and in a larger cell the defect may not keep it.", "The size correction reaches 2.1 eV, so the energy at a charge of −3 is less sure. By this method, the last hole at a charge of +4 is bound hardly more deeply, if at all, than one that traps itself in the perfect crystal, which gains 0.48 eV with its self-interaction avoided. So it may belong or pass to the host, and that charge may not be stable. Its structure at a charge of +4 isn't described here, and may differ by bonds that are broken or made. Only the nearest neighbours are listed, so longer bonds may be left out. HSE06 often makes so wide a gap too narrow, by a few tenths of an eV or, in the widest, by over 2 eV, so levels may lie further from one edge or both than is given, and one just inside the true gap may be missed. The edges' error also passes into the formation energies of charged states, and of those with a shallow or localised carrier.", "At one or more charges, the potentials at the distant atoms, on which the correction for the supercell's size is aligned, disagree among themselves. So that correction is unusually uncertain there, and the values that it's likeliest to spoil aren't given."]}, "run_times": {"this_property": ["Our DFT code, r²SCAN single point, 12 runs: from 5 s (8 atoms, 100 k-points) to 2.4 min (64 atoms, 1 k-point, spin-polarised, charged cell) on 4 vCPUs, summing to 11 min.", "Our DFT code, HSE06 single point with band energies (8 atoms, 100 k-points, bands at 2 k-points): 22 s on 16 vCPUs (AMD EPYC).", "Our DFT code, r²SCAN single point with band energies, 2 runs (8 atoms, 6×6×6 k-mesh): 5 s (bands at 4 k-points) and 13 s (bands at 18 k-points) on 4 vCPUs.", "Our DFT code, r²SCAN DFPT Γ-point phonons, permittivity and Born charges with their ground state (8 atoms, 196 k-points, 196-point k-mesh for the density and further k-points of its own for the field's response): 22 s on 16 vCPUs (AMD EPYC).", "pydefect, finite-size charge corrections, 62 runs: 2 to 4 s each on 4 vCPUs, summing to 2.3 min.", "Our DFT code, r²SCAN relaxation of a supercell's atoms, to compare its spins, 4 runs (64 atoms, 1 k-point): from 59 s (4 steps) to 3.6 min (spin-polarised, 6 steps) on 4 vCPUs (Intel Xeon), summing to 10 min.", "Its runs, timed or not, include those on the perfect crystal, and any on an element, but not those behind its hull of competing phases."]}}